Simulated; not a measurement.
{"formula": "CaGdCuS3", "space_group": "Cmcm", "property": "magnetocrystalline anisotropy and orbital moments", "method": {"name": "r²SCAN with spin–orbit coupling, in the projected form, by second variation, and then self-consistently, without the spins' canting", "program": "dft", "known_error": "On insulators of Gd and Eu in our tests, the results that passed our checks missed the measured anisotropy by up to 0.4 meV for each such atom. r²SCAN has no unique form for spins that can tilt. On 60 random magnets with small cells, in the DFT code but with older PAW data and coarser k-meshes, the spin–orbit part in its multicollinear form, which we trust less, differed from the projected form's by a median of 21%, and had the other sign for 6."}, "notes": ["These values belong to the calculated collinear order, which may well not be the real one, and another order would have others.", "A half-filled f shell has next to no orbital moment, so its own anisotropy is small. In our tests on gadolinium and on compounds of it and of europium, the results that passed our checks missed the measured anisotropy by up to 0.4 meV for each such atom in insulators, in r²SCAN, and by up to 1.8 in metals, in PBEsol.", "The anisotropy is for 0 K, and includes the dipolar energy. We haven't tested the orbital moments against measurements.", "The remaining notes are on the crystal's structure and ground state.", "The gap in r²SCAN is typically 20 to 30% too narrow, by our tests.", "r²SCAN can choose the wrong magnetic order, or give one to a crystal that really has none."], "caution": "The crystal's structure or ground state is in some doubt; see the notes after the results.", "structure": {"cell": {"a": 3.865, "b": 12.571, "c": 10.37}, "sites": [["Ca", "4c", 0, 0.2461, 0.25], ["Gd", "4a", 0, 0, 0], ["Cu", "4c", 0, 0.5231, 0.25], ["S", "4c", 0, 0.9145, 0.25], ["S", "8f", 0, 0.3591, 0.5791]], "relaxed_in": "r²SCAN", "starting_structure": "a calculated one from the Alexandria database"}, "values": {"anisotropy_constant_MJ_per_m3": 0.078, "anisotropy_energy_meV_per_magnetic_atom": 0.061, "easy_axis": "a", "hard_axis": "c", "direction_is_clear_of_the_known_error": false, "orbital_moments_μB": {"spins along a": {"Gd": 0.02}, "spins along b": {"Gd": 0.021}}}, "ground_state": {"method": "r²SCAN", "program": "dft", "energy_above_hull_meV_per_atom": 8, "magnetic_order": "antiferromagnetic", "kind_of_order_is_decided_in_this_method": false}, "notes_on_the_results": {"notes": ["In the calculated order, spins are parallel out to 3.86 Å, and opposed in all of the Gd–Gd pairs at 5.18 Å and in all at 6.47 Å. The real crystal's pattern can be another.", "Spin–orbit coupling is added to the collinear state by second variation, and then self-consistently. In r²SCAN the spin moments within atomic spheres are Gd ±6.95 μB. Without spin–orbit coupling, and on a rough k-mesh, the gap is about 1.5 eV. With the coupling, the narrowest in the self-consistent runs is 1.50 eV.", "The easiest direction comes out as a. Spins along b cost 0.061 meV per magnetic atom more, and along c, the hardest, 0.249. The barrier between the first two is K = 0.078 MJ/m³. K is less than semilocal functionals can miss by for half-filled f shells, so which direction is easier isn't settled.", "In meV per magnetic atom, the energy along b less that along a is made of −0.041 from spin–orbit coupling in second variation, +0.001 from making it self-consistent and +0.102 from the dipolar fields between the atoms (without a sample's shape). Half the change in each element's spin–orbit energy is Ca +0.000, Gd −0.047, Cu +0.020, S −0.009. That splits what two elements cause together equally between them, and would add up to the first part if second order were exact.", "Orbital moments are means over a site's atoms, projected on orthogonalised (Löwdin) atomic orbitals, in second variation, and positive where parallel to the atom's spin.", "The dipolar part is summed over the spin density of the run without spin–orbit coupling. It leaves out each atom's field on itself, taking an atom to be all the points that lie nearest to it.", "In its projected form, r²SCAN sees the spin density only along the direction that is being tested, so a tilt of the spins away from that direction has no exchange field. Symmetry lets the spins cant when they lie along some of these directions. The projected form leaves out the energy of that canting, which can exceed the whole anisotropy, and reverse its sign. Second variation in the multicollinear form, which includes canting but can also give an ion a false anisotropy, above all one of spin ½, would make the whole energy along b less that along a +0.056 meV per magnetic atom, in place of +0.061.", "The finest k-mesh has 384 points, with a smearing of 0.05 eV. The directions are compared by their free energies at that smearing. The PAW data and the cutoff, of 495 eV, are the defaults of the DFT code.", "The remaining notes are on the crystal's structure and ground state.", "The magnetic order is undecided, since the lowest states are too close to rank with confidence.", "The gap depends on the order: in r²SCAN and on the same k-points, another state, with a net moment of 7.0 μB per formula unit, has a gap that is 0.23 eV narrower."]}, "run_times": {"this_property": ["r²SCAN single point (12 atoms, 48 k-points, spin-polarised): 10 s on 16 vCPUs (Intel Xeon).", "NumPy and SciPy, dipolar sum over the spin density: 4 s on 16 vCPUs (Intel Xeon).", "r²SCAN single point with force-theorem magnetic anisotropy, continued from the converged state, 2 runs (12 atoms, 48 k-points, spin-polarised): 20 s and 63 s (384-point k-mesh for the non-self-consistent bands) on 16 vCPUs (Intel Xeon).", "r²SCAN+SOC single point, 3 runs (12 atoms, 384 k-points, non-collinear): 97 s to 1.8 min each on 16 vCPUs (Intel Xeon), summing to 5.3 min.", "r²SCAN single point with force-theorem magnetic anisotropy (12 atoms, 48 k-points, 384-point k-mesh for the non-self-consistent bands, spin-polarised): 86 s on 16 vCPUs (Intel Xeon).", "Together these used 2.2 vCPU-hours."]}}